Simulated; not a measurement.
{"formula": "Fe2Pt9Au", "space_group": "P4/mmm", "property": "Mössbauer parameters", "of": {"nucleus": "197Au"}, "method": {"name": "r²SCAN", "program": "dft", "known_error": "Those of linear gold(I) were 11 to 38% too small, and those of square-planar gold(III) up to 1.9 mm/s off, most of all where the measured one is near zero. These runs use the DFT code's usual PAW data, as the ground state did."}, "notes": ["The hyperfine field rests on the calculated magnetic order, leaves out its orbital and dipolar parts, which can be as large, and isn't given as a value. It has hardly been tested at this nucleus, and may be several times off.", "Spin–orbit coupling is left out, which can move the gradients at and beside Pt and Au. In our tests it moved some heavy elements' by next to nothing, and Bi's in Bi₂Se₃ by over half.", "The gradients are those of the magnetic state, whose order, uneven filling of the orbitals or slight distortion can give a site a gradient or an asymmetry that the structure's symmetry forbids.", "The remaining notes are on the crystal's structure and ground state.", "r²SCAN puts the magnetic metals Cr, Fe and Co too low in energy beside many of their compounds, so one that has been made can seem unstable, most of all where that element is among its competing phases.", "r²SCAN can give a metal moments that are too large, or that the real one lacks, and can choose the wrong order."], "values": {"sites": {"Au": {"isomer_shift_mm_per_s": null, "quadrupole_splitting_mm_per_s": 0.33, "Vzz_1e21_V_per_m2": 3.14, "asymmetry": 0, "Vzz_axis": "along c", "contact_hyperfine_field_T": null}}}, "structure": {"cell": {"a": 3.915, "c": 11.789}, "sites": [["Fe", "2g", 0, 0, 0.3319], ["Pt", "1c", 0.5, 0.5, 0], ["Pt", "2e", 0, 0.5, 0.5], ["Pt", "2h", 0.5, 0.5, 0.3384], ["Pt", "4i", 0, 0.5, 0.1771], ["Au", "1a", 0, 0, 0]], "relaxed_in": "r²SCAN", "starting_structure": "a calculated one from the Alexandria database"}, "ground_state": {"method": "r²SCAN", "program": "dft", "energy_above_hull_meV_per_atom": 23, "magnetic_order": "ferromagnetic"}, "notes_on_the_results": {"notes": ["The parameters are for atoms at rest. Velocities are for the γ ray of 77.3 keV. The splitting has the sign of eQVzz, for the ground level's tabulated quadrupole moment Q of +547 mb (Stone, IAEA, INDC(NDS)-0833, 2021).", "At Au the isomer shift comes out as +0.05 mm/s.", "At Au, a coarser mesh of k-points changes the quadrupole splitting by 0.02 mm/s.", "At Au the calculation gives a contact hyperfine field of −79.4 T, counted as positive along the crystal's net spin moment.", "By Löwdin's projections in the DFT code, Au's d orbitals hold 9.65 electrons, and dxy + dx²−y² − (dxz + dyz)/2 − dz² is −0.03, with z along the axis of Vzz. These counts move charge from anions to cations, so they compare only between sites with like neighbours, and to about 0.03 electron. A positive imbalance makes Vzz more positive, but uneven p orbitals, which aren't counted, often outweigh it.", "The isomer shift is against a source in Pt, from the density at the nucleus by a straight line that is fitted to the measured shifts of 12 sites. It misses those by nearly a fifth of their range, so the shift isn't given as a value."]}, "run_times": {"this_property": ["r²SCAN single point with electric field gradients, 3 runs (12 atoms, 1,024 k-points, spin-polarised): 36 to 98 s each on 16 vCPUs (Intel Xeon), summing to 3.2 min.", "r²SCAN search for the lowest filling of the orbitals with electric field gradients (12 atoms, 1,024 k-points, spin-polarised): 6.8 min on 16 vCPUs (Intel Xeon).", "r²SCAN single point with electric field gradients on a coarser k-mesh as a check (12 atoms, 486 k-points, spin-polarised): 1.8 min on 4 vCPUs (Intel Xeon).", "r²SCAN single point (12 atoms, 648 k-points, spin-polarised): 39 s on 16 vCPUs (AMD EPYC).", "Together these used 2.9 vCPU-hours."]}}